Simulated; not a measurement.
{"formula": "V9Ga2Sn", "space_group": "Pmmm", "property": "magnetic ground state among collinear orders", "method": {"name": "r²SCAN", "program": "dft", "known_error": "On metals of V to Ni other than oxides and halides in our tests, it told rightly whether a magnet has a net moment or is an antiferromagnet in 82 of 96, made strong magnets' net moments 14% too large on average, and gave moments to 13 of 22 that have no magnetic order. Its competing phases and elements may have used any of our builds. Put on one zero, their energies agreed within 0.13 meV per atom in nine of ten, but about one magnetic run in fifty ended in another state."}, "notes": ["The moments are spins alone, and a site's is that within a sphere whose radius is about 0.4 of its atom's shortest bond.", "A label such as V1 counts that element's sites, in the structure's order.", "The values with spin–orbit coupling rest on a further run, with no atom moved and the spins started along c. All the others leave it out.", "Plain r²SCAN's moments in the antiferromagnetic metals that we tested were about right where the measured ones are large, but 1 to 2 μB too high where those are about 2 μB or less. Plain r²SCAN also gives moments, small or large, to many metals that have no magnetic order."], "caution": "Some of these results are doubtful; see the notes after them.", "structure": {"cell": {"a": 4.877, "b": 4.889, "c": 14.443}, "sites": [["V", "2i", 0.2408, 0, 0], ["V", "2n", 0, 0.2424, 0.5], ["V", "2t", 0.5, 0.5, 0.0808], ["V", "2t", 0.5, 0.5, 0.2432], ["V", "2t", 0.5, 0.5, 0.4177], ["V", "4u", 0, 0.2416, 0.1596], ["V", "4w", 0.2555, 0, 0.3322], ["Ga", "1d", 0.5, 0, 0.5], ["Ga", "1e", 0, 0.5, 0], ["Ga", "2s", 0.5, 0, 0.1654], ["Sn", "2r", 0, 0.5, 0.3301]], "relaxed_in": "r²SCAN", "starting_structure": "a calculated one from the Materials Project"}, "values": {"magnetic_order": "antiferromagnetic", "kind_of_order_is_decided_in_this_method": true, "net_moment_μB_per_formula_unit": 0.0, "site_moments_μB": {"V1": [0.91, -0.91], "V2": [0.85, -0.85], "V3": [0.87, -0.87], "V4": [1.14, -1.14], "V5": [1.15, -1.15], "V6": [0.95, -0.95], "V7": [0.83, -0.83]}, "with_spin_orbit": {"sizes_of_spin_moments_μB": {"V": {"from": 0.83, "to": 1.15}}}, "without_it_on_the_same_k_points": {"sizes_of_spin_moments_μB": {"V": {"from": 0.83, "to": 1.15}}}, "list_of_orders": [{"order": "spins opposed in all of the V7–V7 pairs at 2.27 Å, all of the V3–V3 pairs at 2.31 Å and half of the V3–V4 pairs at 2.33 Å (0.4 to 1.0 μB on only 8/9 of the V)", "energy_meV_per_magnetic_atom": -7.4}, {"order": "spins opposed in all of the V7–V7 pairs at 2.27 Å and all of the V2–V2 pairs at 2.30 Å (0.6 to 1.0 μB on only 8/9 of the V)", "energy_meV_per_magnetic_atom": -5.9}, {"order": "the ground state's order (spins opposed in all of the V7–V7 pairs at 2.27 Å, none of the V2–V2 pairs at 2.30 Å, all of the V3–V3 pairs at 2.31 Å and all of the V3–V4 pairs at 2.33 Å)", "energy_meV_per_magnetic_atom": -5.2}, {"order": "parallel spins (0.2 to 0.6 μB on only 8/9 of the V)", "energy_meV_per_magnetic_atom": 0}]}, "ground_state": {"method": "r²SCAN", "program": "dft", "energy_above_hull_meV_per_atom": 46}, "notes_on_the_results": {"notes": ["By their coarse meshes of k-points, the list's energies can be several meV off.", "Spins are opposed in all of the V3–V3 pairs at 2.33 Å and in all of the V3–V4 pairs at 2.35 Å.", "This is the lowest state found from 23 collinear starts. The list's distances and energies, per V, are from rougher runs with fewer k-points, on the structure relaxed from parallel spins. With the two compared states relaxed and with the full k-points, this state lies 15.4 meV per V below parallel spins. The order that is lowest in the list has no final run to set against this one, so the pattern of the opposed spins is in doubt. The list leaves out further states, from −0.6 up.", "In its magnetic order, a distortion shifts atoms by up to 0.04 Å, which is averaged out in the structure that is given."]}}